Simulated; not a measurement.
{"formula": "Sr2SnS4", "space_group": "Ama2", "property": "surface energy and band edges", "of": {"face": "(0 1 0)", "termination": "S, with SnS2 at 1.69 Å, Sr at 2.56 Å, S at 3.81 Å and 2 Sr at 4.53 Å beneath it as cut"}, "method": {"name": "r²SCAN+rVV10 on a slab", "program": "dft"}, "notes": ["The cut isn't flat, but goes round some atoms.", "The cut breaks 19.3 Sr–S (3.06 to 3.41 Å) bonds per nm², for the two new faces together.", "The slab is bare and stoichiometric. A learned potential (PET-OMat) chose its cut and starting positions, from which r²SCAN+rVV10 relaxed it.", "The values leave out spin–orbit coupling.", "The remaining notes are on the crystal's structure and ground state.", "The gap in r²SCAN+rVV10 is typically 20 to 30% too narrow, by our tests."], "caution": "Some of these results are doubtful; see the notes after them.", "values": {"surface_energy_J_per_m2": null, "ionisation_energy_eV": null, "electron_affinity_eV": null}, "structure": {"cell": {"a": 9.981, "b": 10.312, "c": 7.269}, "sites": [["Sr", "4a", 0, 0, 0], ["Sr", "4b", 0.25, 0.1912, 0.4607], ["Sn", "4b", 0.25, 0.2773, 0.9725], ["S", "4b", 0.25, 0.0701, 0.8145], ["S", "4b", 0.25, 0.4396, 0.7378], ["S", "8c", 0.0546, 0.2742, 0.1646]], "relaxed_in": "r²SCAN+rVV10", "starting_structure": "a measured one from the Crystallography Open Database", "slab": {"atoms": 28, "thickness_A": 10.3, "surface_cell": {"a": 7.27, "b": 9.98, "gamma": 90.0}}}, "ground_state": {"method": "r²SCAN+rVV10", "program": "dft", "energy_above_hull_meV_per_atom": 20, "magnetic_order": "none"}, "notes_on_the_results": {"notes": ["More than 3.5 Å below the face, neighbouring atoms move 0.5 Å against each other as the slab relaxes, so it may no longer be a piece of this crystal. So its figures are unreliable, and none is given as a value."], "on_the_method": {"known_error": "None applies, since it gives no value."}}, "run_times": {"this_property": ["The learned potential PET-OMat, first guess at the structure, which DFT may not use (14 atoms): 9 s on 4 vCPUs (Intel Xeon).", "The learned potential PET-OMat, screening and relaxations of candidate slabs, 3 runs (at most 128 atoms): from 42 s (1 face) to 4.9 min (12 faces) on 16 vCPUs (AMD EPYC), summing to 6.5 min.", "r²SCAN+rVV10 relaxation in a fixed cell, 7 runs (6 k-points, cell with vacuum): from 27 s (28 atoms, 5 steps) to 1.7 min (84 atoms, 6 steps) on 16 vCPUs (AMD EPYC), summing to 6.0 min.", "r²SCAN+rVV10 single point, 8 runs (cell with vacuum): from 24 s (28 atoms, 9 k-points) to 62 s (84 atoms, 6 k-points) on 16 vCPUs (AMD EPYC), summing to 4.3 min.", "r²SCAN+rVV10 single point, 5 runs: from 24 s (14 atoms, 45 k-points) to 41 s (28 atoms, 18 k-points) on 4 vCPUs (AMD EPYC), summing to 2.6 min.", "r²SCAN+rVV10 single point with band energies, 3 runs (cell with vacuum): from 70 s (42 atoms, 9 k-points, bands at 17 k-points) to 2.7 min (84 atoms, 6 k-points, bands at 14 k-points) on 16 vCPUs (AMD EPYC), summing to 5.8 min.", "r²SCAN+rVV10 single point with band energies, 2 runs (14 atoms, bands at 1 k-point): 14 s (18 k-points) and 15 s (24 k-points) on 4 vCPUs (AMD EPYC).", "HSE06 single point with band energies (14 atoms, 18 k-points, bands at 2 k-points): 24 s on 16 vCPUs (AMD EPYC).", "HSE06 single point, 3 runs (cell with vacuum): from 4.4 min (28 atoms, 4 k-points) to 26 min (56 atoms, 4 k-points) on 16 vCPUs (AMD EPYC), summing to 47 min.", "Together these used 19 vCPU-hours.", "These runs were for 4 cuts of its faces together."]}}